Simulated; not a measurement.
{"material": "amorphous Sn₆₄Zn₂₅Ge₁₁ oxide", "family": "amorphous oxide semiconductors", "design": {"base": "Sn", "second": "Zn", "second_percent": 25, "third": "Ge", "third_percent": 11, "fourth": null, "fourth_percent": 0}, "nominal_atomic_percent": {"Ge": 4.0, "O": 63.64, "Sn": 23.27, "Zn": 9.09}, "method": "One cell of this glass, which learned potentials quenched from the melt and DFT then relaxed. One cell's values scatter about the glass's. Springs kept the hot anions from pairing. So fast a quench leaves more disorder than a real glass has, and the composition may really crystallise or unmix. VASP then calculated the cells in r²SCAN+rVV10 at one k-point, without spin. A cell counts as relaxed if no force is over 0.15 eV/Å. A learned potential proposes how the ions follow a strain or a field, and directions in which it slides are pinned. That can leave one cell's modulus a fifth too high. The moduli are Voigt's averages, an upper bound. Neighbours are counted within 1.32 times the cation's usual distance to its three nearest anions, and their means are over the cations. The mean bond length averages each kind of bond's median. The formation energy is from the elements' crystals and molecules, whose runs had their own cutoff and k-meshes, with no correction. The electrons' responses are plain r²SCAN's. ε∞ is from our DFT code, by perturbation theory on a 3×3×3 mesh, with the cells as VASP had relaxed them. The ions' part of κ is VASP's, with Born charges from a finite field at one k-point. The spectrum is VASP's, of independent electrons on a 3×3×3 mesh, with the empty bands raised by HSE06's shift. Tauc's line is fitted where α is 30,000 to 200,000 per cm, and no gap is given where it ends well below the cells' lowest transitions. The index is at 633 nm, from our DFT code's ε∞, with that spectrum's dispersion.", "check_against_measurements": {"summary": "Against measurements on dense films and bulk glasses of oxides and oxynitrides, this method's mean error, and its root-mean-square error in a change, were: density 1% low and 5% (45 cases); Young's modulus 18% low and 21% (29 cases); index 1% high and 3% (34 cases); dielectric constant κ 3% low and 37% (76 cases); Tauc gap 13% low and 23% (31 cases, and 1 with no value). Over amorphous materials of all sorts, they were 1% high and 2% for 50 bond lengths, and 1% high and 13% for 53 coordination numbers. No formation energy or thermal conductivity was compared. Those cases had ε∞ from VASP's finite field at one k-point, so the index and κ with our DFT code's ε∞ haven't been compared with measurements.", "properties": {"density": {"bar": "met", "least_change_taken_as_resolved": "12%"}, "Young's modulus": {"bar": "missed, with an error in a change of 21% (23% among films), against a bar of 11% and 64% for predicting no change", "least_change_taken_as_resolved": "26%"}, "refractive index": {"bar": "missed, with an error in a change of 4.1% among films, against a bar of 3.5% and 19% for predicting no change", "least_change_taken_as_resolved": "7%"}, "dielectric constant κ": {"bar": "missed, with an error in a change of 37% (45% among films), against a bar of 15% and 90% for predicting no change", "least_change_taken_as_resolved": "57%"}, "mean bond length": {"bar": "missed, with an error in a change of 2.7% among films, against a bar of 2% and 22% for predicting no change", "least_change_taken_as_resolved": "4%"}, "mean coordination number": {"bar": "missed, with an error in a change of 13% (15% among films), against a bar of 10% and 69% for predicting no change", "least_change_taken_as_resolved": "17%"}}}, "atoms_in_the_cell": {"Ge": 4, "O": 63, "Sn": 23, "Zn": 9}, "density_g_per_cm3": 6.33, "youngs_modulus_gpa": 135.55, "mean_coordination": 5.528, "mean_bond_length_angstrom": 2.04, "formation_energy_ev_per_atom": -1.726, "static_dielectric_constant": 14.546, "refractive_index": 2.121, "bulk_modulus_gpa": 112.988, "shear_modulus_gpa": 52.133, "electronic_dielectric_constant": 4.27, "hse06_gap_between_levels_at_gamma_ev": 2.074, "failures": [], "structure_from_the_learned_potential": {"cubic_cell_side_angstrom": 10.696, "positions_angstrom": {"Ge": [[8.789, 5.79, 3.465], [3.005, 1.105, 1.884], [6.173, 8.876, 8.337], [8.364, 4.089, 8.082]], "O": [[8.957, 3.052, 6.76], [1.607, 4.334, 5.427], [1.986, 8.867, 6.845], [9.704, 0.373, 6.574], [0.352, 9.737, 4.756], [6.718, 4.899, 5.857], [5.621, 2.711, 2.977], [1.684, 1.09, 6.521], [9.476, 4.873, 4.83], [7.416, 7.868, 9.178], [6.643, 10.448, 7.509], [4.974, 8.284, 4.598], [2.41, 7.975, 9.629], [6.312, 2.193, 5.869], [8.069, 9.675, 4.842], [9.872, 7.293, 3.308], [4.539, 6.479, 9.313], [9.191, 3.779, 9.632], [1.192, 3.274, 8.114], [1.895, 3.79, 2.663], [3.058, 1.403, 3.615], [9.816, 7.384, 6.199], [2.239, 5.127, 10.042], [9.746, 1.201, 9.483], [7.56, 4.455, 3.185], [1.885, 6.457, 1.862], [4.06, 10.484, 1.396], [1.262, 0.855, 1.672], [1.588, 6.77, 4.755], [5.63, 0.066, 3.86], [2.647, 9.254, 3.227], [4.358, 8.951, 7.752], [6.583, 5.945, 0.643], [6.47, 7.996, 6.656], [4.573, 5.487, 3.648], [9.51, 10.281, 2.675], [4.07, 6.073, 6.475], [4.464, 0.386, 6.162], [4.289, 0.917, 8.842], [4.579, 3.66, 8.293], [8.092, 1.772, 4.092], [9.822, 5.313, 7.784], [6.553, 9.086, 2.133], [6.947, 0.823, 0.585], [8.567, 7.812, 1.191], [3.653, 2.965, 5.721], [10.328, 6.362, 10.148], [0.077, 2.129, 4.0], [9.015, 2.271, 1.56], [9.906, 5.097, 2.122], [3.62, 2.122, 0.645], [5.649, 9.325, 10.007], [10.136, 8.812, 8.513], [0.591, 8.751, 0.939], [7.403, 6.945, 3.879], [4.257, 4.892, 0.835], [0.703, 3.185, 0.304], [4.584, 7.677, 1.342], [7.188, 2.538, 8.642], [6.479, 3.471, 0.337], [1.452, 0.204, 8.974], [1.737, 5.872, 7.589], [7.162, 5.28, 8.455]], "Sn": [[5.679, 4.826, 9.719], [10.519, 6.976, 1.328], [3.215, 6.684, 0.288], [0.235, 5.763, 6.039], [0.395, 4.648, 9.446], [4.783, 1.794, 4.561], [10.657, 3.16, 2.223], [10.514, 9.152, 6.629], [3.201, 7.311, 7.899], [3.011, 10.615, 7.593], [8.132, 2.198, 10.454], [5.627, 1.781, 7.682], [5.842, 4.53, 2.061], [2.505, 5.45, 3.587], [8.321, 8.69, 3.044], [7.81, 3.46, 5.094], [5.751, 6.488, 5.272], [0.139, 1.533, 7.796], [4.586, 9.123, 2.756], [6.162, 9.76, 5.592], [6.643, 7.93, 0.432], [3.018, 4.269, 7.066], [9.594, 0.514, 4.471]], "Zn": [[9.127, 7.114, 8.65], [0.823, 9.783, 2.531], [0.638, 1.19, 10.603], [7.148, 1.429, 2.405], [2.111, 8.635, 4.869], [5.139, 0.494, 10.618], [2.653, 3.723, 0.645], [0.816, 9.093, 9.784], [1.796, 2.321, 4.916]]}}, "structure_relaxed_by_dft": {"cubic_cell_side_angstrom": 10.66, "positions_angstrom": {"Ge": [[8.768, 5.755, 3.446], [2.988, 1.11, 1.876], [6.143, 8.86, 8.322], [8.34, 4.08, 8.053]], "O": [[8.986, 3.012, 6.749], [1.62, 4.309, 5.4], [1.952, 8.835, 6.827], [9.637, 0.362, 6.541], [0.351, 9.701, 4.724], [6.706, 4.847, 5.864], [5.579, 2.696, 2.956], [1.641, 1.098, 6.49], [9.455, 4.837, 4.817], [7.398, 7.866, 9.163], [6.608, 10.437, 7.495], [4.967, 8.254, 4.586], [2.403, 7.966, 9.603], [6.314, 2.155, 5.845], [8.039, 9.626, 4.848], [9.851, 7.259, 3.312], [4.554, 6.498, 9.289], [9.163, 3.775, 9.611], [1.19, 3.275, 8.078], [1.913, 3.761, 2.642], [3.039, 1.403, 3.612], [9.756, 7.355, 6.146], [2.262, 5.12, 9.969], [9.693, 1.196, 9.436], [7.54, 4.421, 3.177], [1.879, 6.426, 1.859], [4.027, 10.441, 1.387], [1.233, 0.89, 1.674], [1.588, 6.745, 4.731], [5.642, 0.081, 3.821], [2.646, 9.228, 3.222], [4.33, 8.937, 7.716], [6.59, 5.929, 0.661], [6.452, 7.961, 6.652], [4.57, 5.454, 3.66], [9.455, 10.243, 2.654], [4.063, 6.049, 6.463], [4.416, 0.34, 6.088], [4.242, 0.948, 8.784], [4.573, 3.678, 8.29], [8.054, 1.747, 4.065], [9.797, 5.293, 7.75], [6.543, 9.068, 2.13], [6.908, 0.807, 0.555], [8.551, 7.78, 1.195], [3.68, 2.922, 5.786], [10.313, 6.356, 10.11], [0.058, 2.128, 4.0], [8.991, 2.247, 1.556], [9.894, 5.064, 2.114], [3.622, 2.1, 0.615], [5.597, 9.298, 9.985], [10.078, 8.77, 8.479], [0.61, 8.726, 0.946], [7.375, 6.902, 3.877], [4.246, 4.887, 0.847], [0.714, 3.179, 0.282], [4.578, 7.639, 1.36], [7.17, 2.556, 8.6], [6.46, 3.457, 0.329], [1.426, 0.204, 8.929], [1.72, 5.876, 7.554], [7.163, 5.303, 8.436]], "Sn": [[5.676, 4.838, 9.693], [10.493, 6.953, 1.331], [3.204, 6.675, 0.293], [0.238, 5.747, 6.011], [0.4, 4.638, 9.421], [4.765, 1.787, 4.545], [10.642, 3.118, 2.204], [10.454, 9.116, 6.598], [3.192, 7.297, 7.878], [2.977, 10.59, 7.546], [8.106, 2.189, 10.428], [5.592, 1.824, 7.654], [5.833, 4.504, 2.055], [2.511, 5.418, 3.577], [8.294, 8.646, 3.054], [7.811, 3.427, 5.074], [5.75, 6.458, 5.281], [0.077, 1.569, 7.736], [4.579, 9.099, 2.751], [6.13, 9.732, 5.585], [6.626, 7.914, 0.435], [2.998, 4.262, 7.068], [9.555, 0.506, 4.448]], "Zn": [[9.07, 7.069, 8.61], [0.821, 9.759, 2.536], [0.651, 1.181, 10.534], [7.077, 1.336, 2.404], [2.113, 8.608, 4.861], [5.088, 0.519, 10.566], [2.663, 3.707, 0.61], [0.791, 9.064, 9.75], [1.782, 2.311, 4.907]]}}, "run_times": ["r²SCAN response to a field in our DFT code, 4 runs (99 atoms): 25 to 31 s each on one H100."]}